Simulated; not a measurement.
{"material": "amorphous Zr₀.₇La₀.₃O₁.₁₃N₀.₄₈ on monolayer MoS₂", "family": "amorphous insulators on monolayer channels", "design": {"channel": "MoS2", "host": "Zr", "guest": "La", "share": 0.3, "nitrogen": 0.3}, "what": "one periodic stack of amorphous Zr₀.₇La₀.₃O₁.₁₃N₀.₄₈ and monolayer MoS₂, with two interfaces", "formula": "La12Mo12Zr28H8N20O48S24", "method": "A stack is periodic, with one perfect trigonal prismatic sheet of 12 formula units between the two faces of a film of the insulator. The film was melted and quenched alone by the learned potential PET-MAD, with every mass set to 25 u, and four hydrogens on each face, which extra anions balance (two H₂O in an oxide). Restraints kept it within 21 Å, the anions apart, and each hydrogen on an anion near its face. That potential, with D3's dispersion, laid the sheet on the film and set the stack's height. Then r²SCAN+rVV10 relaxed its atoms for up to about eight steps at Γ, and r²SCAN at one other k-point lined up the sheet and the film's middle by the potentials at their atoms. The insulator's edges are medians over 6 cells of the glass alone, which PET-MAD quenched and r²SCAN relaxed. They are from PBE0 with 1/ε∞ of exact exchange, in one snapshot of PET-MAD's zero-point and 300 K vibrations. The sheet is cut from the 2H crystal, as r²SCAN+rVV10 relaxes that. Its edges are the free sheet's in HSE06, each moved as spin–orbit coupling moves r²SCAN's. The code is our DFT code, but for the crystal, the spin–orbit shifts and the glass's ε∞, which are VASP's.", "check_against_measurements": {"summary": "This method failed its check, against 20 barriers for holes by photoemission on MoS₂ and WS₂ of one or more layers. A change of insulator was 1.31 eV off (root mean square), where 0.5 was allowed and predicting no change gives 1.28. The values were 1.0 eV off, and the worst, one each of TiO₂ and ZnO, 2.5 eV. Three changes of channel on silica were 0.95 eV off, against 0.57. Six conduction edges by internal photoemission were from 0.4 eV too low to 1.4 eV too high. These figures are from before hydrogen was tethered to the anions in the melt. The channel's gap, which the barrier for electrons subtracts, is unchecked, as are the density, the permittivity and the bonds.", "properties": {}}, "caveats": ["The barriers rest on the dipoles of the film's faces, which the potential and the assumed amount of hydrogen set, and the standard errors leave that out. The potential feels no long-range field, and nothing keeps a film unpolarised. So a stack's barriers are for the film's middle, between faces whose own can differ by 2 eV. An insulator that is grown on a sheet may meet it quite differently, and its screening of the sheet's gap isn't included.", "A stack has a gap if r²SCAN gives it over 0.3 eV at its one k-point. The others are averaged in, and the mean is unsound if they are the majority.", "By our own rule, a cell is partly crystallised if its cations' strongest Bragg peak is over half a perfect crystal's. Glassy ones have 0.15 to 0.4 of it, and some lie between.", "The hybrid's gaps of these glasses can miss those of real films by about 2 eV either way. Silica's is 9.9 eV against a measured 8.9 (Afanas'ev and Stesmans, 2000).", "The quick quench leaves defects in some films, such as molecules of water, or silicon with under four anions."], "against_photoemission": "This very pair wasn't compared. In the check's ZrO₂ on monolayer MoS₂, the barrier for holes is 1.51 eV below one group's measured value. In the check's ZrO₂ on multilayer MoS₂, the barrier for holes is 0.23 eV above one group's measured value. Those two groups' measurements conflict by about 1.7 eV, once the calculated change with thickness is allowed for. Nitrogen moves the valence edge, and this design may miss by another amount.", "this_stack": {"electron_barrier_ev": 2.764, "hole_barrier_ev": -0.976, "r2scan_gap_at_one_k_point_ev": 0.617}, "mean_of_all_stacks": {"electron_barrier_ev": 2.581, "hole_barrier_ev": -0.789, "percent_with_a_gap": 93.75}, "partly_crystallised": false, "strongest_bragg_peak_of_the_cations": 0.314, "closest_pair_across_without_hydrogen": {"atoms": "S–O", "angstrom": 2.97}, "hydrogens_on_no_anion": 0, "oxygens_with_two_or_more_hydrogens": 0, "quench_ps": 14.7, "structure_from_learned_potential": {"lattice_angstrom": [[11.0, 0.0, 0.0], [-5.5, 9.526, 0.0], [0.0, 0.0, 24.327]], "sites_fractional": [["Mo", 0.1875, 0.7031, 0.0502], ["S", 0.8535, 0.3688, 0.9875], ["S", 0.8559, 0.3709, 0.1155], ["Mo", 0.3538, 0.0355, 0.0505], ["S", 0.0194, 0.7036, 0.9878], ["S", 0.0212, 0.7046, 0.1145], ["Mo", 0.1876, 0.2045, 0.0495], ["S", 0.8536, 0.8691, 0.9856], ["S", 0.8533, 0.8697, 0.1135], ["Mo", 0.3533, 0.5382, 0.0495], ["S", 0.0202, 0.2044, 0.9856], ["S", 0.0209, 0.2037, 0.114], ["Mo", 0.5191, 0.8692, 0.0501], ["S", 0.1858, 0.5364, 0.9859], ["S", 0.1879, 0.5376, 0.114], ["Mo", 0.5212, 0.3702, 0.0501], ["S", 0.1887, 0.0385, 0.9864], ["S", 0.187, 0.0367, 0.1134], ["Mo", 0.6858, 0.7019, 0.0497], ["S", 0.3554, 0.3726, 0.986], ["S", 0.3547, 0.3726, 0.1126], ["Mo", 0.8541, 0.0371, 0.0497], ["S", 0.5198, 0.7047, 0.986], ["S", 0.5195, 0.7028, 0.1139], ["Mo", 0.6885, 0.2031, 0.0518], ["S", 0.3535, 0.8698, 0.986], ["S", 0.3532, 0.869, 0.1142], ["Mo", 0.8542, 0.536, 0.0513], ["S", 0.5234, 0.2021, 0.9885], ["S", 0.5196, 0.2035, 0.1148], ["Mo", 0.0212, 0.8707, 0.0501], ["S", 0.6895, 0.5357, 0.9866], ["S", 0.6865, 0.5368, 0.1142], ["Mo", 0.0212, 0.3708, 0.0505], ["S", 0.6866, 0.0371, 0.9865], ["S", 0.6869, 0.0341, 0.114], ["N", 0.9762, 0.5729, 0.8728], ["Zr", 0.5961, 0.0067, 0.7725], ["O", 0.2962, 0.5085, 0.7081], ["O", 0.327, 0.2793, 0.6711], ["La", 0.9443, 0.2234, 0.5344], ["La", 0.1521, 0.0076, 0.4841], ["O", 0.1166, 0.3236, 0.6099], ["Zr", 0.9197, 0.4833, 0.7914], ["Zr", 0.5695, 0.8132, 0.3724], ["O", 0.7135, 0.5101, 0.3872], ["O", 0.0354, 0.7395, 0.6062], ["N", 0.1593, 0.3573, 0.3484], ["O", 0.2585, 0.5043, 0.4734], ["O", 0.3102, 0.9276, 0.4137], ["Zr", 0.8912, 0.0806, 0.384], ["Zr", 0.2482, 0.5305, 0.6302], ["O", 0.9754, 0.5046, 0.4953], ["O", 0.4501, 0.7606, 0.4409], ["N", 0.2402, 0.2086, 0.2259], ["O", 0.1566, 0.4524, 0.2467], ["O", 0.9634, 0.2449, 0.4404], ["Zr", 0.6449, 0.244, 0.5687], ["O", 0.1531, 0.9031, 0.3153], ["O", 0.7816, 0.1538, 0.2366], ["Zr", 0.9608, 0.9029, 0.6098], ["Zr", 0.396, 0.4381, 0.86], ["Zr", 0.0555, 0.7034, 0.6901], ["O", 0.7389, 0.7486, 0.7721], ["Zr", 0.2706, 0.8639, 0.5877], ["O", 0.6074, 0.6235, 0.8771], ["Zr", 0.2836, 0.5319, 0.3103], ["N", 0.8512, 0.2634, 0.3345], ["O", 0.2624, 0.1241, 0.7619], ["O", 0.3959, 0.497, 0.5801], ["N", 0.4731, 0.0288, 0.5749], ["O", 0.114, 0.6791, 0.7693], ["La", 0.9408, 0.1943, 0.8357], ["O", 0.997, 0.6026, 0.3844], ["O", 0.0557, 0.1594, 0.7186], ["Zr", 0.432, 0.648, 0.5171], ["N", 0.3452, 0.7157, 0.583], ["Zr", 0.6149, 0.5326, 0.579], ["O", 0.9254, 0.9945, 0.5324], ["O", 0.5948, 0.3261, 0.7277], ["O", 0.2774, 0.6933, 0.3448], ["O", 0.4651, 0.1053, 0.3147], ["N", 0.806, 0.7292, 0.5661], ["La", 0.6018, 0.9216, 0.6261], ["N", 0.5844, 0.5953, 0.4919], ["N", 0.0746, 0.0797, 0.4078], ["O", 0.2618, 0.8594, 0.6726], ["O", 0.74, 0.5057, 0.8157], ["N", 0.4728, 0.7954, 0.756], ["Zr", 0.2096, 0.0939, 0.8383], ["Zr", 0.3233, 0.899, 0.3344], ["Zr", 0.2775, 0.2534, 0.5898], ["N", 0.3717, 0.314, 0.4083], ["N", 0.1921, 0.2704, 0.8352], ["O", 0.1847, 0.2348, 0.5122], ["O", 0.4853, 0.3071, 0.575], ["Zr", 0.9883, 0.2734, 0.2802], ["N", 0.7596, 0.8431, 0.4012], ["La", 0.924, 0.261, 0.6872], ["Zr", 0.6469, 0.1013, 0.3092], ["N", 0.4185, 0.2449, 0.8723], ["La", 0.179, 0.6586, 0.4402], ["N", 0.0358, 0.3896, 0.7738], ["Zr", 0.9045, 0.954, 0.7378], ["N", 0.3493, 0.5987, 0.8408], ["O", 0.7558, 0.2711, 0.816], ["Zr", 0.541, 0.5039, 0.4105], ["O", 0.9891, 0.8546, 0.6932], ["La", 0.8247, 0.3729, 0.4167], ["N", 0.6998, 0.2194, 0.4953], ["La", 0.9157, 0.7449, 0.369], ["La", 0.4029, 0.1095, 0.6921], ["La", 0.853, 0.7239, 0.8629], ["O", 0.4693, 0.0815, 0.7899], ["Zr", 0.6566, 0.539, 0.7332], ["Zr", 0.5778, 0.291, 0.8103], ["La", 0.2278, 0.1491, 0.3323], ["O", 0.9705, 0.0899, 0.3049], ["O", 0.1171, 0.8879, 0.873], ["N", 0.4687, 0.4418, 0.7831], ["Zr", 0.2529, 0.3115, 0.7439], ["O", 0.7849, 0.1945, 0.6048], ["O", 0.7613, 0.4682, 0.5689], ["O", 0.6579, 0.9408, 0.8439], ["O", 0.9787, 0.9843, 0.8178], ["O", 0.4863, 0.5963, 0.3459], ["O", 0.862, 0.5555, 0.7204], ["O", 0.6225, 0.5837, 0.6583], ["O", 0.8086, 0.0724, 0.7552], ["O", 0.1683, 0.7994, 0.5133], ["O", 0.8399, 0.9668, 0.6529], ["O", 0.6187, 0.8583, 0.5281], ["O", 0.9334, 0.7663, 0.4667], ["La", 0.5231, 0.9956, 0.4738], ["Zr", 0.1922, 0.3142, 0.434], ["Zr", 0.2688, 0.6232, 0.7713], ["O", 0.0805, 0.5402, 0.6577], ["N", 0.6591, 0.0301, 0.3877], ["Zr", 0.9377, 0.6439, 0.535], ["O", 0.5196, 0.8866, 0.2996], ["N", 0.18, 0.0341, 0.5885], ["O", 0.6002, 0.0669, 0.6921], ["Zr", 0.5653, 0.7418, 0.8223], ["Zr", 0.7683, 0.8111, 0.4939], ["H", 0.2526, 0.2973, 0.2074], ["H", 0.1487, 0.1292, 0.2103], ["H", 0.3154, 0.1927, 0.2084], ["H", 0.7574, 0.1071, 0.2012], ["H", 0.1722, 0.8548, 0.8915], ["H", 0.4423, 0.2171, 0.909], ["H", 0.9211, 0.5018, 0.9028], ["H", 0.0787, 0.6203, 0.8841]]}, "structure_after_r2scan": {"lattice_angstrom": [[11.0, 0.0, 0.0], [-5.5, 9.526, 0.0], [0.0, 0.0, 24.327]], "sites_fractional": [["Mo", 0.2225, 0.7367, 0.051], ["S", 0.8889, 0.4013, 0.9887], ["S", 0.8904, 0.403, 0.1165], ["Mo", 0.3893, 0.0705, 0.0506], ["S", 0.0546, 0.7351, 0.9881], ["S", 0.0566, 0.7375, 0.1159], ["Mo", 0.2224, 0.237, 0.0498], ["S", 0.8895, 0.9028, 0.9854], ["S", 0.8874, 0.9023, 0.1142], ["Mo", 0.3893, 0.5719, 0.0491], ["S", 0.0552, 0.2378, 0.9859], ["S", 0.0559, 0.2352, 0.1147], ["Mo", 0.5552, 0.9027, 0.0498], ["S", 0.2204, 0.5703, 0.9858], ["S", 0.2247, 0.5712, 0.115], ["Mo", 0.5567, 0.4038, 0.0496], ["S", 0.2215, 0.0694, 0.9865], ["S", 0.2222, 0.0703, 0.1143], ["Mo", 0.7211, 0.7363, 0.0496], ["S", 0.3893, 0.4039, 0.9849], ["S", 0.3905, 0.4061, 0.1125], ["Mo", 0.8891, 0.0695, 0.0499], ["S", 0.5556, 0.7383, 0.9848], ["S", 0.555, 0.7363, 0.114], ["Mo", 0.723, 0.2359, 0.0522], ["S", 0.3879, 0.9033, 0.9859], ["S", 0.39, 0.9039, 0.1147], ["Mo", 0.8896, 0.5695, 0.0521], ["S", 0.5591, 0.2364, 0.9873], ["S", 0.5552, 0.2375, 0.1152], ["Mo", 0.0554, 0.9029, 0.0508], ["S", 0.7256, 0.57, 0.9862], ["S", 0.7208, 0.5703, 0.1146], ["Mo", 0.057, 0.4038, 0.0516], ["S", 0.7228, 0.0714, 0.986], ["S", 0.7217, 0.0663, 0.1139], ["N", 0.9594, 0.5687, 0.8746], ["Zr", 0.5785, 0.9884, 0.7733], ["O", 0.2844, 0.4917, 0.7097], ["O", 0.3105, 0.2615, 0.6702], ["La", 0.9308, 0.2105, 0.5346], ["La", 0.1315, 0.9859, 0.4828], ["O", 0.1028, 0.3067, 0.6104], ["Zr", 0.9052, 0.4732, 0.7926], ["Zr", 0.559, 0.8096, 0.3678], ["O", 0.6987, 0.4936, 0.3862], ["O", 0.0173, 0.7202, 0.6066], ["N", 0.1349, 0.3885, 0.357], ["O", 0.2318, 0.481, 0.4788], ["O", 0.2841, 0.9338, 0.4225], ["Zr", 0.8892, 0.0691, 0.3809], ["Zr", 0.2374, 0.5145, 0.6314], ["O", 0.9559, 0.4849, 0.4927], ["O", 0.4266, 0.7348, 0.4413], ["N", 0.2961, 0.2753, 0.2305], ["O", 0.1625, 0.4444, 0.2463], ["O", 0.9414, 0.2173, 0.4405], ["Zr", 0.6265, 0.225, 0.5672], ["O", 0.1351, 0.8895, 0.3239], ["O", 0.7958, 0.188, 0.2324], ["Zr", 0.9445, 0.8857, 0.6097], ["Zr", 0.3835, 0.4207, 0.8609], ["Zr", 0.0415, 0.6894, 0.6903], ["O", 0.7225, 0.7334, 0.7717], ["Zr", 0.2525, 0.8425, 0.5883], ["O", 0.5927, 0.6114, 0.8801], ["Zr", 0.2823, 0.5315, 0.3116], ["N", 0.8208, 0.2155, 0.34], ["O", 0.2544, 0.1112, 0.7617], ["O", 0.3836, 0.4808, 0.581], ["N", 0.4541, 0.0125, 0.579], ["O", 0.0974, 0.6677, 0.7716], ["La", 0.931, 0.1841, 0.8329], ["O", 0.9844, 0.5837, 0.3788], ["O", 0.0405, 0.148, 0.7234], ["Zr", 0.4136, 0.6288, 0.517], ["N", 0.3325, 0.6999, 0.5848], ["Zr", 0.5998, 0.5157, 0.5786], ["O", 0.9066, 0.9794, 0.5333], ["O", 0.5815, 0.3105, 0.7288], ["O", 0.3055, 0.7162, 0.3378], ["O", 0.4359, 0.0717, 0.2947], ["N", 0.7912, 0.7126, 0.5655], ["La", 0.5855, 0.9062, 0.6261], ["N", 0.5686, 0.5801, 0.4907], ["N", 0.0719, 0.079, 0.4032], ["O", 0.2454, 0.8441, 0.6731], ["O", 0.7263, 0.495, 0.8157], ["N", 0.4522, 0.7769, 0.7564], ["Zr", 0.1949, 0.0774, 0.8372], ["Zr", 0.3208, 0.9072, 0.3453], ["Zr", 0.2612, 0.2359, 0.5884], ["N", 0.3549, 0.3163, 0.3979], ["N", 0.1794, 0.2533, 0.8361], ["O", 0.1737, 0.2175, 0.51], ["O", 0.4683, 0.2893, 0.5745], ["Zr", 0.9842, 0.2804, 0.285], ["N", 0.7493, 0.8558, 0.4045], ["La", 0.9072, 0.2461, 0.6865], ["Zr", 0.6319, 0.0798, 0.3], ["N", 0.405, 0.2283, 0.8753], ["La", 0.1604, 0.6312, 0.4375], ["N", 0.0236, 0.3825, 0.7751], ["Zr", 0.8884, 0.939, 0.7369], ["N", 0.3303, 0.5772, 0.8412], ["O", 0.7448, 0.2622, 0.8194], ["Zr", 0.5301, 0.4974, 0.4084], ["O", 0.9732, 0.8389, 0.694], ["La", 0.8025, 0.3501, 0.4167], ["N", 0.6773, 0.1942, 0.4935], ["La", 0.9063, 0.7279, 0.3679], ["La", 0.3915, 0.0948, 0.6896], ["La", 0.8386, 0.7179, 0.8591], ["O", 0.4561, 0.0661, 0.7925], ["Zr", 0.6454, 0.5227, 0.733], ["Zr", 0.5631, 0.2753, 0.8112], ["La", 0.2221, 0.1347, 0.3267], ["O", 0.9965, 0.1124, 0.2995], ["O", 0.1064, 0.8822, 0.8809], ["N", 0.4571, 0.424, 0.7852], ["Zr", 0.243, 0.2959, 0.743], ["O", 0.7693, 0.1812, 0.6043], ["O", 0.7446, 0.4496, 0.5661], ["O", 0.6369, 0.9177, 0.8449], ["O", 0.9652, 0.9652, 0.8176], ["O", 0.4839, 0.5938, 0.3433], ["O", 0.8473, 0.5381, 0.7202], ["O", 0.6097, 0.5656, 0.6583], ["O", 0.7917, 0.057, 0.7566], ["O", 0.1508, 0.7736, 0.513], ["O", 0.8267, 0.9539, 0.6542], ["O", 0.5996, 0.8396, 0.5287], ["O", 0.9156, 0.7493, 0.4656], ["La", 0.4926, 0.9668, 0.4765], ["Zr", 0.177, 0.3021, 0.4328], ["Zr", 0.2463, 0.6026, 0.7717], ["O", 0.0718, 0.5265, 0.6609], ["N", 0.5501, 0.9915, 0.3782], ["Zr", 0.922, 0.6261, 0.534], ["O", 0.6237, 0.8987, 0.2908], ["N", 0.1613, 0.0147, 0.5872], ["O", 0.588, 0.0525, 0.6936], ["Zr", 0.5457, 0.722, 0.8206], ["Zr", 0.7507, 0.7984, 0.4947], ["H", 0.2676, 0.3485, 0.2212], ["H", 0.239, 0.1949, 0.2039], ["H", 0.3978, 0.3149, 0.2193], ["H", 0.7854, 0.1287, 0.2015], ["H", 0.1601, 0.8353, 0.8836], ["H", 0.4271, 0.1814, 0.9067], ["H", 0.8963, 0.4916, 0.9013], ["H", 0.0597, 0.6049, 0.8873]]}, "definitions": "The barrier for holes is the channel's valence edge less the insulator's, and that for electrons is the insulator's conduction edge less the channel's. By our own rule, the glass's valence edge passes over one filled level for every 20 anions, which in oxides usually puts it 0.2 to 0.7 eV under the highest, and with nitrogen can put it further. Its conduction edge passes over up to as many empty levels that are spread over fewer than ten atoms.", "run_times": ["r²SCAN and HSE06 on the channel in our DFT code, 2 runs (3 to 12 atoms): 8 to 30 s each on 16 vCPUs (AMD EPYC, Intel Xeon).", "melt, quench and vibrations of the glass with PET-MAD, 6 runs (97 atoms): 1,765 to 2,330 s each on 4 vCPUs (AMD EPYC).", "r²SCAN relaxation of the glass in our DFT code, 6 runs (97 atoms): 179 to 598 s each on 16 vCPUs (AMD EPYC).", "levels of the glass in our DFT code, once with HSE06 and twice with dielectric-dependent PBE0, 6 runs (97 atoms): 242 to 508 s each on 16 vCPUs (AMD EPYC, Intel Xeon).", "melt and quench of the film with PET-MAD, 16 runs (116 atoms): 1,036 to 2,234 s each on 4 vCPUs (AMD EPYC, Intel Xeon).", "relaxation of the sheet on the film with PET-MAD and D3, 16 runs (152 atoms): 264 to 747 s each on 4 vCPUs (AMD EPYC, Intel Xeon).", "r²SCAN+rVV10 relaxation of the stack in our DFT code, 16 runs (152 atoms): 82 to 581 s each on 16 vCPUs (AMD EPYC, Intel Xeon)."]}